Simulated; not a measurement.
{"formula": "CrF5", "space_group": "Pbcm", "property": "surface energy and band edges", "of": {"face": "(1 1 0)", "termination": "F, with 2 F at 0.47 Å beneath it as cut"}, "method": {"name": "r²SCAN+U+rVV10 (U = 1 eV on Cr) on a slab, with HSE06 for the band edges that are marked so", "program": "dft", "known_error": "Magnets with a gap are untested, and on ten faces of other crystals ionisation energies were on average 0.8 eV too low in r²SCAN and 0.4 eV off in HSE06, and up to 1.7 and 1.1 too low. No slab in those tests had a U."}, "notes": ["The slab was started in the crystal's magnetic order, and no other was tried at the face.", "Layers, chains or molecules can stay where the learned potential left them, with forces under the limit, so the outer atoms' moves are unsure.", "The moments are sizes, for each element's outermost atoms, however deep those lie. Each is within a sphere whose radius is about 0.4 of its atom's shortest bond, so a change in that bond at the face changes the value by that alone.", "The cut breaks no bond between nearest neighbours.", "In the slab's middle, the orbitals that have a U started from the crystal's own filling. Near its faces they went on from a thinner slab's, which had started from that too. The free atoms were slightly shaken. The outer ions' other fillings weren't searched, and one may lie lower.", "The slab is bare and stoichiometric. A learned potential (PET-OMat) chose its cut and starting positions, from which r²SCAN+U+rVV10 relaxed it, with its middle held. A reconstruction may have been missed.", "The remaining notes are on the crystal's structure and ground state.", "In our tests on five chlorides and bromides, the gap in r²SCAN with a U was up to 1.5 eV too narrow. We have tested no fluoride, whose gap may be several eV too narrow.", "r²SCAN+U+rVV10 can choose the wrong magnetic order, or give one to a crystal that really has none."], "caution": "Some of these results are doubtful; see the notes after them.", "values": {"surface_energy_J_per_m2": 0.1, "ionisation_energy_eV": 9.3, "electron_affinity_eV": 8.23, "ionisation_energy_hse06_eV": 10.98, "electron_affinity_hse06_eV": 7.87, "gap_at_face_eV": 1.08, "tensile_surface_stress_averaged_over_directions_N_per_m": 0.0, "outer_atoms_move_out_from_slab_middle_A": {"F": 0.01}, "moment_within_spheres_of_topmost_atoms_μB": {"Cr": 0.83}, "their_moment_within_spheres_in_the_crystal_μB": {"Cr": 0.84}}, "structure": {"cell": {"a": 7.477, "b": 7.506, "c": 5.501}, "sites": [["Cr", "4d", 0.2409, 0.0885, 0.25], ["F", "4c", 0.1511, 0.25, 0], ["F", "4d", 0.0245, 0.0216, 0.25], ["F", "4d", 0.4194, 0.2278, 0.25], ["F", "8e", 0.3141, 0.5507, 0.5254]], "relaxed_in": "r²SCAN+U+rVV10 (U = 1 eV on Cr)", "starting_structure": "a calculated one from the Materials Project", "slab": {"atoms": 72, "thickness_A": 15.9, "surface_cell": {"a": 5.5, "b": 10.59, "gamma": 90.0}}}, "ground_state": {"method": "r²SCAN+U+rVV10", "program": "dft", "energy_above_hull_meV_per_atom": 0, "magnetic_order": "antiferromagnetic"}, "notes_on_the_results": {"notes": ["In HSE06 the crystal and the slab may have their open shells in different states, so its band edges are less sure.", "Another cut of this face, which the learned potential puts about as low or lower, wasn't calculated to the end or failed a check."]}, "run_times": {"this_property": ["The learned potential PET-OMat, first guess at the structure, which DFT may not use (24 atoms): 10 s on 4 vCPUs (AMD EPYC).", "The learned potential PET-OMat, screening and relaxations of candidate slabs, 4 runs (at most 96 atoms): from 1.8 min (1 face) to 13 min (12 faces) on 16 vCPUs, summing to 21 min.", "r²SCAN+U+rVV10 relaxation in a fixed cell, 15 runs (spin-polarised): from 45 s (24 atoms, 48 k-points, 6 steps) to 4.9 min (72 atoms, 12 k-points, cell with vacuum, 8 steps) on 16 vCPUs (AMD EPYC), summing to 36 min.", "r²SCAN+U+rVV10 single point, 21 runs (spin-polarised): from 12 s (24 atoms, 40 k-points) to 2.4 min (72 atoms, 24 k-points, cell with vacuum) on 16 vCPUs (AMD EPYC), summing to 20 min.", "r²SCAN+U+rVV10 single point with band energies, 6 runs (spin-polarised): from 16 s (24 atoms, 36 k-points, bands at 1 k-point) to 5.5 min (72 atoms, 24 k-points, bands at 29 k-points, cell with vacuum) on 16 vCPUs (AMD EPYC), summing to 17 min.", "HSE06 single point with band energies (24 atoms, 36 k-points, bands at 2 k-points, spin-polarised): 2.0 min on 16 vCPUs (AMD EPYC).", "HSE06 single point, 5 runs (48 atoms, spin-polarised, cell with vacuum): from 50 min (6 k-points) to 3.3 h (9 k-points) on 16 vCPUs (AMD EPYC), summing to 7.0 h.", "Together these used 138 vCPU-hours.", "These runs were for 6 cuts of its faces together."]}}